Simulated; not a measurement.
{"formula": "Sr4YSe5", "space_group": "I4/m", "property": "plasma frequency and Fermi velocity", "method": {"name": "r²SCAN+rVV10", "program": "The DFT code and BoltzTraP2 26.3.1", "known_error": "In our tests on 28 metals, its plasma frequencies missed the measured ones by 13% in the median and were mostly too high, most of all in the magnets Fe and FeSn, at 1.7 and 2.6 times the measured."}, "notes": ["BoltzTraP2 interpolated the bands from 282 irreducible k-points. The sums over the Fermi surface are at 300 K, without spin–orbit coupling. The plasma frequency is Drude's, unscreened. All electrons are taken to have one mean free path λ, which isn't calculated. Correlations that make electrons heavier are left out."], "values": {"plasma_frequency_eV": 2.61, "rms_fermi_velocity_1e5_m_per_s": 5.32, "resistivity_times_mean_free_path_1e-16_ohm_m2": 40.0, "lowest_plasma_frequency_eV": 2.43, "highest_plasma_frequency_eV": 2.92, "resistivity_times_mean_free_path_along_best_axis_1e-16_ohm_m2": 32.7, "resistivity_times_mean_free_path_along_worst_axis_1e-16_ohm_m2": 45.0}, "structure": {"cell": {"a": 9.666, "c": 6.117}, "sites": [["Sr", "8h", 0.1997, 0.4036, 0], ["Y", "2a", 0, 0, 0], ["Se", "2b", 0, 0, 0.5], ["Se", "8h", 0.0959, 0.7132, 0]], "relaxed_in": "r²SCAN+rVV10", "starting_structure": "a calculated one from the Alexandria database"}, "ground_state": {"method": "r²SCAN+rVV10", "program": "dft", "energy_above_hull_meV_per_atom": 36, "magnetic_order": "none"}, "notes_on_the_results": {"notes": ["The plasma frequency is 2.43 eV in the ab plane and 2.92 along c, with a root mean square of 2.61. On their own k-mesh, these sums have 0.26 states per eV and atom at the Fermi level.", "The resistivity times λ is 45.0 × 10⁻¹⁶ Ω m² in the ab plane and 32.7 along c, with a harmonic mean of 40.0."]}, "run_times": {"this_property": ["r²SCAN+rVV10 single point with band energies, 5 runs (10 atoms, 160 k-points): from 7 s (bands at 42 k-points) to 20 s (bands at 320 k-points) on 16 vCPUs (AMD EPYC), summing to 70 s.", "BoltzTraP2, band interpolation and Boltzmann transport, 3 runs (10 atoms, 3 bands): from 3 s (42 irreducible k-points) to 3 s (282 irreducible k-points) on 4 vCPUs (AMD EPYC), summing to 9 s.", "Together these used 19 vCPU-minutes."]}}